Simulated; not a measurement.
{"formula": "Ca2GeSiN4", "space_group": "I-4", "property": "point defect", "of": {"defect": "P on Si's site"}, "method": {"name": "r²SCAN supercell at one k-point, searched from several starting structures in PBEsol, relaxed in VASP, given its energies by single points in our DFT code, corrected for its size, and set against HSE06's band edges", "program": "VASP 6.6.1 for the supercells' structures, with our DFT code for their energies, our DFT code for the band edges and the permittivity, and pydefect 0.10.1 for the correction", "known_error": "Twenty donors' levels were 0.15 eV from measured ones on average, but the seven deeper than 0.1 eV were 0.4 off and the worst 1.4; formation energies were 0.5 eV off for Schottky and Frenkel pairs, nearly all in halides, and a like calculation of neutral oxygen vacancies was 0.8 eV off. All those tests but the oxygen vacancies' had VASP's energies for the supercells, and not our DFT code's. The cells weren't relaxed again in our DFT code, which would usually change the energies only slightly."}, "notes": ["Charges from +1 to −3 were calculated, in a supercell of 64 atoms whose images lie 10.3 Å apart. There, at one mean-value k-point, away from Γ, VASP relaxed 14 defect structures with PBEsol, and then, with r²SCAN, the best at each charge that the defect held. A relaxation stops, often at its first step in the second functional, once it is predicted to gain under 4 meV more in the first or 8 meV in the second, and that gain is counted. One that runs out of steps may have up to 50 meV left. The size correction (after Kumagai and Oba) uses a static permittivity of 11 to 21 by axis.", "The remaining notes are on the crystal's structure and ground state.", "The gap in r²SCAN is typically 20 to 30% too narrow, by our tests."], "caution": "Some of these results are doubtful; see the notes after them.", "structure": {"cell": {"a": 5.327, "c": 7.068}, "sites": [["Ca", "2a", 0, 0, 0], ["Ca", "2c", 0, 0.5, 0.25], ["Ge", "2b", 0, 0, 0.5], ["Si", "2d", 0, 0.5, 0.75], ["N", "8g", 0.1591, 0.2599, 0.6295]], "relaxed_in": "r²SCAN", "starting_structure": "a calculated one from the Open Quantum Materials Database"}, "values": {"host_band_gap_eV": 5.01, "stable_charges": null, "transition_levels": [{"charges": "+1/0", "above_valence_band_eV": null, "below_conduction_band_eV": null}, {"charges": "0/-1", "above_valence_band_eV": null, "below_conduction_band_eV": null}, {"charges": "-1/-2", "above_valence_band_eV": 4.61, "below_conduction_band_eV": 0.39}, {"charges": "-2/-3", "above_valence_band_eV": 4.78, "below_conduction_band_eV": 0.23}], "formation_energy_with_fermi_level_at_valence_band_top_eV": {"+1": -1.53, "0": null, "-1": 5.91, "-2": 10.52, "-3": 15.29}, "formation_energy_with_fermi_level_in_mid_gap_eV": 0.97, "growth_for_these_energies": {"chemical_potentials_from_elements_at_0_K_eV": {"P": -2.37, "Si": -2.6}, "in_equilibrium_with": ["the phases into which the crystal would decompose, in its place", "solid CaSiN₂ from our own calculations", "solid CaGeN₂ from our own calculations", "solid CaGe₂ from the Materials Project", "solid Ca₂GeN₂ from the Materials Project", "solid Ca₂PN₃ from the Materials Project"]}, "unpaired_electrons": {"+1": 0, "0": 1, "-1": 0, "-2": 1, "-3": 0}}, "ground_state": {"method": "r²SCAN", "program": "our DFT code", "energy_above_hull_meV_per_atom": 16, "magnetic_order": "none"}, "notes_on_the_results": {"notes": ["Aligned by the mean electrostatic potential, HSE06's valence-band top lies 0.56 eV below r²SCAN's, and its conduction-band bottom 0.11 eV above r²SCAN's, whose gap is 4.34 eV with the supercell's settings. Unless it is said below, a deep level stays put while those edges move, so its depth changes by that edge's shift.", "The formation energies and levels are from single points in our DFT code with r²SCAN, at the same k-point, on the structures that VASP relaxed: the perfect cell's and the defect's at charges of +1, 0, −1, −2 and −3, and also as the trapped electron distorts it. The elements' energies are our DFT code's too, as the chemical potentials are. The structures, the spins, the orbitals that decide which states count and the relaxation that follows a capture are VASP's. So are r²SCAN's own gap and band edges above, and the energy by which the perfect crystal traps a carrier, which therefore compares only roughly with the energies here.", "At a charge of +1, it has 4 N at 1.66 Å, where Si had 4 N at 1.76 Å. At a charge of −1, it has 4 N at 1.59 to 1.71 Å, where Si had 4 N at 1.76 Å. At a charge of −2, with one unpaired electron and 73% of the atoms' spin on one Ge and two N, it has 4 N at 1.61 to 1.71 Å, where Si had 4 N at 1.76 Å. At a charge of −3, it has 3 N at 1.65 to 1.75 Å, where Si had 4 N at 1.76 Å (of which 1 N is now 2.79 Å away), and lies 0.4 Å off the site, and 2 N atoms have moved 0.7 to 0.8 Å off their sites. At a charge of 0 the defect has the localised electron. 31% of its orbital is on one Ge, with 36% in all on two N nearby. The Ge's 4 bonds to N, of 1.86 to 1.92 Å, lengthen by between 0.05 and 0.20 Å. The Ge moves 0.26 Å relative to those neighbours.", "By these energies the crystal can't form from N₂ at 1000 K and 1 bar (−1.03 eV for N), so, of the growths that its competing phases allow, the one that needs the least of that gas is taken, whether or not it is the best. These energies put the crystal 15 meV per atom above its competing phases of other formulas, which is within the functional's error, so it is taken as level with them, which narrows the chemical potentials' range or fixes them.", "The following capture's numbers are only for information, and aren't settled, since the energy of one of its two charges isn't. At a charge of 0 the defect can capture a hole from the valence-band top, which frees 3.69 eV. The atoms then move, by 5.6 amu^½ Å in mass-weighted distance, and give 1.75 eV to phonons, so the emission peaks at 1.94 eV. Of that relaxation, 0.28 eV is the correction for the cell's size, mostly for the ions' polarisation beyond it. The motion and its forces are only those within the cell. By the forces that set off that motion, the phonons' mean energy is 52 meV, and so the Huang–Rhys factor is 34. That makes the band 0.71 eV wide at half its height in the cold, and 0.81 eV at 300 K. The two states' parabolas cross 0.54 eV up, which is the classical barrier to capture without light. Any error in HSE06's gap passes into these energies.", "That near the conduction-band bottom, and at so high a charge, (−2/−3) may not lie in the gap at all, given the error of the correction for the cell's size.", "At a charge of 0 the electron is loosely trapped. In our tests such ones came out up to 1.1 eV deeper than in HSE06, so that charge's energy and levels aren't settled.", "These numbers aren't settled, and are only for information. The charges that came out stable are +1, 0, −1, −2 and −3. With the Fermi level at the valence-band top, the formation energy came out at 2.16 eV at a charge of 0. A localised carrier's energy is from an orbital of the distorted cell without it, and moves with its band edge from r²SCAN to HSE06. Counted from the valence-band top, the runs put the level (+1/0) at 3.69 eV and the level (0/−1) at 3.75 eV.", "With the Fermi level less than 1.53 eV above the valence-band top its energy is below zero, so it would form until it had pushed the Fermi level back.", "By this method, the last electron at a charge of −2 and −3 is bound hardly more deeply, if at all, than one that traps itself in the perfect crystal, which gains 0.82 eV with its self-interaction avoided. So it may belong or pass to the host, and those charges may not be stable. The charge −2 is stable by only 0.08 eV, which is within this method's error, so it may not be stable at all. Only the nearest neighbours are listed, so longer bonds may be left out. HSE06 often makes so wide a gap too narrow, by a few tenths of an eV or, in the widest, by over 2 eV, so levels may lie further from one edge or both than is given, and one just inside the true gap may be missed. The edges' error also passes into the formation energies of charged states, and of those with a shallow or localised carrier.", "The remaining notes are on the crystal's structure and ground state.", "The crystal lies 16 meV per atom above another structure of this formula, one from our own calculations in space group Pc."]}, "run_times": {"this_property": ["Our DFT code, r²SCAN single point (8 atoms, 108 k-points): 5 s on 4 vCPUs (AMD EPYC).", "Our DFT code, HSE06 single point with band energies (8 atoms, 4×4×4 k-mesh, bands at 2 k-points): 15 s on 16 vCPUs (AMD EPYC).", "Our DFT code, r²SCAN single point with band energies (8 atoms, 6×6×6 k-mesh, bands at 4 k-points): 7 s on 4 vCPUs (AMD EPYC).", "Our DFT code, r²SCAN DFPT Γ-point phonons, permittivity and Born charges with their ground state (8 atoms, 108 k-points, further k-points of its own for the field's response): 13 s on 16 vCPUs (AMD EPYC).", "pydefect, finite-size charge corrections, 22 runs: 2 s each on 4 vCPUs, summing to 44 s.", "Our DFT code, r²SCAN single point, 7 runs (64 atoms, 1 k-point): from 20 s (charged cell) to 45 s (spin-polarised) on 4 vCPUs (Intel Xeon), summing to 3.2 min.", "Our DFT code, r²SCAN single point with band energies (8 atoms, 6×6×6 k-mesh, bands at 18 k-points): 11 s on 4 vCPUs (Intel Xeon).", "Its runs, timed or not, include those on the perfect crystal, and any on an element, but not those behind its hull of competing phases."]}}